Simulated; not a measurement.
{"formula": "Sc4RhAl12", "space_group": "Im-3m", "property": "orbital make-up of the electronic states", "method": {"name": "r²SCAN, with Löwdin's projections of the states", "program": "our DFT code", "known_error": "In our tests on 61 crystals, our DFT code and VASP agreed within 0.05 eV on a centre and 1 point on a share nine times in ten, but another choice of orbitals often changes a share by 10 to 60% of itself, and typically moves a centre by 0.1 eV, or by 0.3 for an early metal's d and 0.7 for a metal's p."}, "notes": ["Our DFT code projects the states on free atoms' orbitals, made orthogonal by Löwdin's method, and our own script averages over energy, so counts and shares are approximate.", "A shell's centre is the mean energy of the middle 80% of its filled states, over all its element's atoms, and its marks are the means around their 10% and 90% points. Its count includes its share of the bonds, so a formally empty shell has one too.", "Energies are from the Fermi level, and states are counted down to −12 eV, or −17 for Sc 3d and Al 3p. A shell may have gaps between its marks, so its centre is a mean and needn't be a level. Weight in a distant band can pull a mark far out, and the centre too.", "Densities of states are of both spins, and are converged to about 5%, except beside narrow peaks and in dips. Those at the Fermi level are averaged over about 0.1 eV, so beside a steep edge they take in its tail.", "The rest of the states lies in shells that aren't named, such as most elements' outer s, or in no orbital, as between the atoms. Most metals' empty p shells aren't projected on, so their neighbours' counts and shares take in part of that weight.", "The d shell of Sc is wide enough to take in part of the neighbours' states, so its weight in the filled states and at the Fermi level can be too high."], "values": {"filled_shells": {"Sc 3d": {"electrons_per_atom": 2.1, "centre_eV": -1.95, "lower_mark_eV": -5.1, "upper_mark_eV": -0.4}, "Rh 4d": {"electrons_per_atom": 8.6, "centre_eV": -3.42, "lower_mark_eV": -4.7, "upper_mark_eV": -1.6}, "Al 3p": {"electrons_per_atom": 2.2, "centre_eV": -3.49, "lower_mark_eV": -7.5, "upper_mark_eV": -0.9}}, "states_at_the_fermi_level_per_eV_per_atom": 0.31, "mean_states_per_eV_per_atom_in_ranges_from_the_fermi_level": {"−1.5 to 0 eV": 0.45, "−0.3 to 0 eV": 0.33, "0 to 0.3 eV": 0.24, "0 to 1.5 eV": 0.36}, "shares_at_the_fermi_level_percent": {"Sc 3d": 40, "Al 3p": 39, "Rh 4d": 3, "the rest": 18}, "states_at_the_fermi_level_per_eV_per_atom_of_its_element": {"Sc 3d": 0.53, "Rh 4d": 0.16, "Al 3p": 0.17}}, "structure": {"cell": {"a": 8.357}, "sites": [["Sc", "8c", 0.25, 0.25, 0.25], ["Rh", "2a", 0, 0, 0], ["Al", "12d", 0.25, 0, 0.5], ["Al", "12e", 0.2863, 0, 0]], "relaxed_in": "r²SCAN", "starting_structure": "a calculated one from the Alexandria database"}, "ground_state": {"method": "r²SCAN", "program": "our DFT code", "energy_above_hull_meV_per_atom": 44, "magnetic_order": "none"}, "notes_on_the_results": {"notes": ["Within 1.5 eV of the Fermi level the density of states, per eV and atom and averaged over about 0.1 eV, is highest (0.65) at −1.35 eV. It stays above half of that from −1.73 to −0.63 eV, which reaches beyond those 1.5 eV. Within 1.5 eV of the Fermi level it is lowest (0.22) at +0.20 eV."]}, "run_times": {"this_property": ["Our DFT code, r²SCAN single point with density of states (17 atoms, 6×6×6 k-mesh, 11×11×11 k-mesh for the density of states): 9 s on 16 vCPUs (AMD EPYC)."]}}